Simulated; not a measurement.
{"material": "amorphous Dy₀.₇Hf₀.₃O₁.₆₅ on 4H-SiC", "family": "amorphous insulators on GaN and silicon carbide", "design": {"channel": "4H-SiC", "host": "Dy", "guest": "Hf", "share": 0.3, "nitrogen": 0}, "what": "one cell of amorphous Dy₀.₇Hf₀.₃O₁.₆₅", "formula": "Dy26Hf11O61", "method": "Quenched from the melt with the learned potential PET-MAD, which also gave the vibrations, and relaxed with its cell in r²SCAN (our DFT code). The gap with vibrations is from one snapshot, so its difference from the gap at rest is noisy. A gap is at Γ. It passes over one filled level for every 20 anions, and up to as many empty ones that are spread over fewer than ten atoms. The optical permittivity is from r²SCAN in VASP.", "check_against_measurements": {"summary": "Barriers for holes were compared with 18 photoemission values from three groups, mostly of simple oxides on GaN. A change of insulator within one group's values was 0.63 eV off, against 1.03 eV for predicting no change, but among the metal oxides alone it was hardly better than predicting no change. Barriers for electrons failed the same check (1.6 eV off, no better than no change), and oxynitrides, the interface's own dipole and the other properties are unchecked.", "properties": {"barrier for holes": {"bar": "missed, with an error in a change of 0.63 eV, where 0.5 was allowed and predicting no change gives 1.03", "least_change_taken_as_resolved": "0.65 eV"}}, "failed": {"barrier for electrons": "an error in a change of 1.63 eV, against a bar of 0.50 and 1.60 for predicting no change"}}, "known_limit": "Against 12 measured cases on GaN and SiC, ten of this method's conduction edges were within about 0.8 eV, as often high as low. MgO's was about 3 eV too low, and that of an oxide of Al and Ti 1.5 eV too high. So a change in the barrier for electrons between insulators was no better than predicting none. Where our DFT code holds a lanthanide's 4f shell in the core, it uses pslibrary's PAW files with an added f projector. That projector was set by agreement with VASP, so a repeat in VASP isn't wholly independent.", "caveats": ["The learned potential treated Dy as Y. DFT has Dy with its 4f shell in the core, so the edges leave out any 4f levels.", "By our own rule, a cell is partly crystallised if its cations' strongest Bragg peak is over half a perfect crystal's. Glassy ones have 0.15 to 0.4 of it, and some lie between.", "The hybrid's gaps of these glasses can miss those of real films by about 2 eV either way. Silica's is 9.9 eV against a measured 8.9 (Afanas'ev and Stesmans, 2000), and MgO's barriers on GaN are 2.3 eV for holes and 0.1 for electrons, against a measured 1.2 and 2.8 (Supardan and colleagues, 2019)."], "quench_ps": 14.1, "partly_crystallised": true, "density_g_cm3": 8.38, "optical_permittivity_zz": 3.766, "gap_ev": {"r2scan": 4.196, "hse06": 5.217, "dielectric_dependent_pbe0": 6.095, "dielectric_dependent_pbe0_with_vibrations": 5.924}, "cations": {"Dy": {"anions_around": 6.269, "median_bond_angstrom": 2.286}, "Hf": {"anions_around": 6.0, "median_bond_angstrom": 2.102}}, "largest_force_left_ev_angstrom": 0.02, "structure_from_learned_potential": {"lattice_angstrom": [[11.25, 0.0, 0.0], [0.0, 11.25, 0.0], [0.0, 0.0, 11.25]], "sites_fractional": [["O", 0.1151, 0.4631, 0.7752], ["Hf", 0.8515, 0.8481, 0.0132], ["O", 0.5624, 0.2712, 0.2133], ["O", 0.5753, 0.5895, 0.6651], ["Dy", 0.738, 0.8674, 0.5138], ["Hf", 0.2176, 0.8413, 0.8329], ["O", 0.2188, 0.4208, 0.3338], ["Dy", 0.5386, 0.6188, 0.4693], ["O", 0.4511, 0.9842, 0.1077], ["O", 0.9231, 0.8033, 0.5622], ["Dy", 0.2429, 0.1074, 0.3259], ["O", 0.1736, 0.763, 0.4961], ["O", 0.1849, 0.719, 0.9585], ["O", 0.2241, 0.4602, 0.007], ["O", 0.4981, 0.4947, 0.0432], ["Dy", 0.2149, 0.6226, 0.3674], ["Dy", 0.0449, 0.3566, 0.441], ["Dy", 0.6986, 0.3872, 0.3148], ["O", 0.3856, 0.2236, 0.4039], ["Dy", 0.0529, 0.1024, 0.9247], ["O", 0.9129, 0.9731, 0.8839], ["O", 0.7222, 0.9684, 0.0181], ["Hf", 0.6146, 0.6093, 0.1217], ["Dy", 0.0558, 0.5662, 0.9401], ["O", 0.6792, 0.2567, 0.4641], ["O", 0.435, 0.2686, 0.9482], ["O", 0.3906, 0.8133, 0.8943], ["O", 0.5445, 0.8355, 0.6324], ["O", 0.9606, 0.9511, 0.119], ["Hf", 0.5969, 0.337, 0.6197], ["Hf", 0.3446, 0.3742, 0.4902], ["O", 0.7312, 0.6854, 0.4643], ["Dy", 0.3809, 0.8477, 0.2353], ["O", 0.1951, 0.962, 0.9739], ["O", 0.1021, 0.9709, 0.7455], ["O", 0.4056, 0.9901, 0.365], ["O", 0.8706, 0.4831, 0.3733], ["O", 0.2109, 0.193, 0.8423], ["O", 0.3267, 0.5512, 0.522], ["Hf", 0.5427, 0.0145, 0.6708], ["Dy", 0.8907, 0.6022, 0.198], ["Dy", 0.3438, 0.6234, 0.0174], ["Dy", 0.0454, 0.8842, 0.4195], ["O", 0.0712, 0.542, 0.5041], ["O", 0.3092, 0.7719, 0.6887], ["O", 0.7053, 0.2573, 0.9764], ["Hf", 0.4691, 0.6985, 0.7594], ["O", 0.5314, 0.4239, 0.4691], ["Dy", 0.9252, 0.1142, 0.2294], ["Dy", 0.1199, 0.8298, 0.113], ["O", 0.7333, 0.4642, 0.111], ["O", 0.9895, 0.7074, 0.3316], ["O", 0.3721, 0.0353, 0.651], ["O", 0.7963, 0.9747, 0.6753], ["O", 0.4861, 0.732, 0.1174], ["O", 0.007, 0.2217, 0.0725], ["O", 0.4045, 0.7407, 0.3955], ["Dy", 0.3467, 0.0995, 0.9949], ["Dy", 0.7389, 0.5867, 0.7891], ["O", 0.8405, 0.7604, 0.8465], ["O", 0.8703, 0.0068, 0.4045], ["O", 0.0759, 0.7384, 0.7659], ["Dy", 0.9303, 0.3797, 0.733], ["O", 0.6223, 0.0231, 0.4976], ["O", 0.42, 0.3335, 0.6611], ["Hf", 0.8648, 0.3369, 0.0336], ["O", 0.9441, 0.2594, 0.578], ["Dy", 0.1557, 0.3421, 0.1536], ["Hf", 0.5629, 0.329, 0.0503], ["O", 0.7238, 0.3993, 0.7183], ["O", 0.0699, 0.2109, 0.3127], ["O", 0.974, 0.7113, 0.0602], ["O", 0.882, 0.5661, 0.6554], ["O", 0.3536, 0.5699, 0.8123], ["Hf", 0.9423, 0.8626, 0.738], ["O", 0.8778, 0.476, 0.9034], ["Dy", 0.2003, 0.1262, 0.651], ["O", 0.9072, 0.2288, 0.8621], ["Dy", 0.7445, 0.0972, 0.865], ["O", 0.1964, 0.2994, 0.5587], ["O", 0.2614, 0.1812, 0.1406], ["O", 0.1839, 0.9238, 0.2691], ["O", 0.1736, 0.0175, 0.4936], ["O", 0.8165, 0.2651, 0.2059], ["Dy", 0.8024, 0.1334, 0.5476], ["Dy", 0.3298, 0.8777, 0.5208], ["Hf", 0.9036, 0.6225, 0.4908], ["Dy", 0.2992, 0.3763, 0.8331], ["O", 0.993, 0.4603, 0.1122], ["Dy", 0.5561, 0.8724, 0.9886], ["O", 0.7466, 0.7303, 0.1126], ["O", 0.6078, 0.5663, 0.2874], ["O", 0.5941, 0.6877, 0.8919], ["O", 0.6443, 0.1709, 0.6861], ["Dy", 0.183, 0.6127, 0.6526], ["O", 0.5592, 0.0107, 0.8455], ["Dy", 0.5391, 0.1295, 0.353], ["O", 0.2513, 0.695, 0.1871]]}, "structure_after_r2scan": {"lattice_angstrom": [[11.291, 0.008, 0.097], [0.008, 11.104, 0.088], [0.097, 0.088, 11.324]], "sites_fractional": [["O", 0.1144, 0.4624, 0.7779], ["Hf", 0.8507, 0.8515, 0.0075], ["O", 0.5613, 0.2731, 0.217], ["O", 0.5739, 0.5743, 0.6654], ["Dy", 0.7461, 0.8715, 0.5078], ["Hf", 0.2175, 0.8392, 0.8325], ["O", 0.2185, 0.4201, 0.3357], ["Dy", 0.541, 0.623, 0.4701], ["O", 0.4475, 0.982, 0.099], ["O", 0.9274, 0.8019, 0.5615], ["Dy", 0.2447, 0.1115, 0.3275], ["O", 0.176, 0.7635, 0.496], ["O", 0.184, 0.7177, 0.9601], ["O", 0.2216, 0.4597, 0.0069], ["O", 0.499, 0.4945, 0.048], ["Dy", 0.2192, 0.6221, 0.368], ["Dy", 0.0486, 0.356, 0.4448], ["Dy", 0.7003, 0.3877, 0.3146], ["O", 0.3847, 0.2225, 0.4108], ["Dy", 0.0481, 0.0989, 0.9305], ["O", 0.9082, 0.976, 0.8756], ["O", 0.7195, 0.9706, 0.0151], ["Hf", 0.6147, 0.6093, 0.1247], ["Dy", 0.0549, 0.5672, 0.9398], ["O", 0.6796, 0.2622, 0.4674], ["O", 0.4333, 0.2689, 0.9504], ["O", 0.3897, 0.8081, 0.8917], ["O", 0.5405, 0.8291, 0.6252], ["O", 0.9624, 0.9603, 0.1043], ["Hf", 0.598, 0.3456, 0.6228], ["Hf", 0.3476, 0.3744, 0.4973], ["O", 0.7339, 0.686, 0.4653], ["Dy", 0.3773, 0.8493, 0.2317], ["O", 0.1936, 0.9591, 0.9732], ["O", 0.1021, 0.9697, 0.7455], ["O", 0.4065, 0.9905, 0.3605], ["O", 0.8733, 0.4815, 0.3736], ["O", 0.209, 0.1889, 0.8449], ["O", 0.3264, 0.5524, 0.5245], ["Hf", 0.5439, 0.0113, 0.6682], ["Dy", 0.8881, 0.6052, 0.199], ["Dy", 0.3446, 0.6237, 0.0163], ["Dy", 0.05, 0.8867, 0.4203], ["O", 0.0727, 0.5441, 0.5028], ["O", 0.3077, 0.7683, 0.6882], ["O", 0.703, 0.259, 0.978], ["Hf", 0.4692, 0.6932, 0.757], ["O", 0.5302, 0.4266, 0.4688], ["Dy", 0.9301, 0.1139, 0.2295], ["Dy", 0.1178, 0.8292, 0.1133], ["O", 0.7342, 0.4644, 0.1139], ["O", 0.9897, 0.7121, 0.329], ["O", 0.3736, 0.0321, 0.6522], ["O", 0.7964, 0.973, 0.6703], ["O", 0.4848, 0.7308, 0.1168], ["O", 0.0084, 0.2252, 0.0742], ["O", 0.4031, 0.7388, 0.3911], ["Dy", 0.3398, 0.1002, 0.9947], ["Dy", 0.7409, 0.5834, 0.7897], ["O", 0.8396, 0.7595, 0.8447], ["O", 0.8724, 0.0081, 0.4046], ["O", 0.0748, 0.7356, 0.7701], ["Dy", 0.9334, 0.3784, 0.7354], ["O", 0.6241, 0.0243, 0.4971], ["O", 0.4202, 0.3324, 0.6637], ["Hf", 0.8627, 0.3373, 0.0343], ["O", 0.947, 0.2567, 0.5826], ["Dy", 0.1517, 0.3452, 0.1564], ["Hf", 0.559, 0.3267, 0.0527], ["O", 0.7297, 0.3939, 0.7213], ["O", 0.0696, 0.2123, 0.3143], ["O", 0.9715, 0.7148, 0.059], ["O", 0.883, 0.5639, 0.6538], ["O", 0.3542, 0.5662, 0.8148], ["Hf", 0.9428, 0.8624, 0.7356], ["O", 0.8762, 0.4778, 0.9034], ["Dy", 0.2033, 0.1248, 0.6542], ["O", 0.9065, 0.2304, 0.8687], ["Dy", 0.7412, 0.1015, 0.8621], ["O", 0.1958, 0.3026, 0.565], ["O", 0.2593, 0.1827, 0.1417], ["O", 0.1812, 0.9285, 0.2674], ["O", 0.1785, 0.0175, 0.495], ["O", 0.8148, 0.2605, 0.2068], ["Dy", 0.8023, 0.1374, 0.5476], ["Dy", 0.333, 0.8762, 0.5202], ["Hf", 0.9051, 0.6215, 0.4893], ["Dy", 0.2953, 0.3746, 0.8363], ["O", 0.9894, 0.4634, 0.1115], ["Dy", 0.5557, 0.8698, 0.9839], ["O", 0.7447, 0.7323, 0.109], ["O", 0.6148, 0.5711, 0.2909], ["O", 0.5925, 0.6855, 0.886], ["O", 0.6423, 0.1718, 0.6847], ["Dy", 0.1804, 0.6121, 0.6514], ["O", 0.5632, 0.0048, 0.8394], ["Dy", 0.5387, 0.1321, 0.3571], ["O", 0.2507, 0.6959, 0.1858]]}, "run_times": ["r²SCAN and HSE06 on the channel's crystal in our DFT code (8 atoms): 8 s on 16 vCPUs (Intel Xeon).", "melt, quench and vibrations of the glass with PET-MAD, 6 runs (98 atoms): 1,525 to 2,389 s each on 4 vCPUs (AMD EPYC).", "r²SCAN relaxation of the glass in our DFT code, 6 runs (98 atoms): 122 to 829 s each on 16 vCPUs (AMD EPYC).", "levels of the glass in our DFT code, once with HSE06 and twice with dielectric-dependent PBE0, 6 runs (98 atoms): 315 to 816 s each on 16 vCPUs (AMD EPYC, Intel Xeon).", "melt and quench of the insulator on the channel with PET-MAD, 10 runs (270 atoms): 960 to 3,672 s each on 16 vCPUs (AMD EPYC).", "r²SCAN relaxation of the stack in our DFT code, 10 runs (366 atoms): 210 to 663 s each on 16 vCPUs (AMD EPYC, Intel Xeon)."]}